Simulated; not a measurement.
{"formula": "Cu2HgSnSe4", "space_group": "Pmn2_1", "property": "Bader charges", "method": {"name": "r²SCAN+rVV10, with Bader's analysis of the density", "program": "our DFT code", "known_error": "In our tests on over 100 crystals, our DFT code's and VASP's mean charges of an element differed by 0.01 e in the median, and by about 0.3 e at most, in perchlorates, where our DFT code's match a calculation with all the electrons."}, "notes": ["A Bader charge is not an oxidation state: in a salt it's usually smaller, and in an alloy it also counts how the atoms share the space.", "Our own script averages the atoms' charges, and gives any maximum of the density on a bond between two like atoms of a non-metal or metalloid to those atoms.", "Electrons between the atoms, as in an electride, count as an atom's unless the density has a maximum there.", "The values leave out spin–orbit coupling.", "The remaining notes are on the crystal's structure and ground state.", "r²SCAN+rVV10 puts Cu's and Ag's filled d levels too high, so such a compound's gap is typically 0.6 to 1.1 eV too narrow, and can close."], "caution": "The crystal's structure or ground state is in some doubt; see the notes after the results.", "structure": {"cell": {"a": 8.212, "b": 7.027, "c": 6.734}, "sites": [["Cu", "4b", 0.2496, 0.1656, 0], ["Hg", "2a", 0, 0.3434, 0.4963], ["Sn", "2a", 0, 0.6696, 0.0016], ["Se", "2a", 0, 0.3152, 0.1011], ["Se", "2a", 0, 0.7033, 0.6192], ["Se", "4b", 0.2453, 0.8516, 0.1437]], "relaxed_in": "r²SCAN+rVV10", "starting_structure": "a calculated one from the Open Quantum Materials Database"}, "values": {"mean_charges_e": {"Cu": 0.43, "Hg": 0.4, "Sn": 1.21, "Se": -0.62}, "mean_basin_volumes_Å3": {"Cu": 15.3, "Hg": 26.2, "Sn": 21.9, "Se": 28.9}}, "ground_state": {"method": "r²SCAN+rVV10", "program": "our DFT code", "energy_above_hull_meV_per_atom": 12, "magnetic_order": "none"}, "notes_on_the_results": {"notes": ["The remaining notes are on the crystal's structure and ground state.", "Another structure of this formula, a measured one (COD 1531986) in space group I-42m, lies 6 meV per atom below the crystal."]}, "run_times": {"this_property": ["Our DFT code, r²SCAN+rVV10 single point with Bader charges (16 atoms, 240 k-points): 39 s on 16 vCPUs (AMD EPYC)."]}}